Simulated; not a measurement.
{"formula": "K3V3O8", "space_group": "P-3m1", "property": "relaxed structure and formation energy", "method": {"name": "r²SCAN+U (U = 1 eV on V)", "program": "dft", "known_error": "On oxides and halides with a U in our tests, it missed measured formation enthalpies by 0.03 eV per atom and volumes by 1% on average. Its competing phases and elements may have used any of our builds. Put on one zero, their energies agreed within 0.13 meV per atom in nine of ten, but about one magnetic run in fifty ended in another state."}, "notes": ["The hull is built from a list of measured and predicted phases of these elements, in the same method. Most of those were relaxed by a learned potential and then loosely by DFT, which in a few left the potential's cell as it was.", "The energies of the metals with a U, and of O₂, F₂ and Cl₂, each have a shift that is fitted to measured formation enthalpies.", "A label such as K1 counts that element's sites, in the structure's order.", "The measured crystal that matches it was made under high pressure, and may be only metastable at normal pressure.", "The formation energy is relative to bcc K, V's fitted energy and O₂'s fitted energy.", "Our list of phases has no other structure of this formula, so none was compared.", "Its gap is called direct or indirect in the zone of the magnetic cell, which is twice as large as the crystal's primitive cell and folds its bands.", "In our tests on oxides, the gap in r²SCAN with a U missed measured ones by 0.5 eV on average, and was about as often too wide as too narrow.", "r²SCAN+U can choose the wrong magnetic order, or give one to a crystal that really has none."], "caution": "Some of these results are doubtful; see the notes after them.", "structure": {"cell": {"a": 5.641, "c": 7.375}, "sites": [["K", "1a", 0, 0, 0], ["K", "2d", "1/3", "2/3", 0.3152], ["V", "1b", 0, 0, 0.5], ["V", "2d", "1/3", "2/3", 0.743], ["O", "2d", "1/3", "2/3", 0.9662], ["O", "6i", 0.1667, 0.8333, 0.6608]], "relaxed_in": "r²SCAN+U (U = 1 eV on V)", "before_relaxation": {"source": "a measured one from the Crystallography Open Database", "space_group": "P-3m1", "cell": {"a": 5.651, "c": 7.392}, "sites": [["K", "1a", 0, 0, 0], ["K", "2d", "1/3", "2/3", 0.312], ["V", "1b", 0, 0, 0.5], ["V", "2d", "1/3", "2/3", 0.739], ["O", "2d", "1/3", "2/3", 0.957], ["O", "6i", 0.163, 0.837, 0.658]]}}, "values": {"formation_energy_eV_per_atom": -2.452, "energy_above_hull_meV_per_atom": 0, "band_gap_eV": 1.42, "gap_is_direct": false, "least_direct_gap_eV": 1.43, "density_g_per_cm3": 3.25, "volume_Å3_per_atom": 14.52, "magnetic_order": "antiferromagnetic", "kind_of_order_is_decided_in_this_method": true, "net_moment_μB_per_formula_unit": 0.0, "dimensions_of_bonding": 3, "is_polar": false, "nearest_neighbours_Å": {"V–O": 1.65, "K–O": 2.57}, "neighbours": {"K1": "12 O (6 at 2.99 and 6 at 3.27 Å)", "K2": "10 O (1 at 2.57, 6 at 2.83 and 3 at 3.02 Å)", "V1": "6 O at 2.01 Å [VO₆ octahedron]", "V2": "4 O (1 at 1.65 and 3 at 1.74 Å) [VO₄ tetrahedron]", "O1": "1 V at 1.65 Å and 4 K (1 at 2.57 and 3 at 3.27 Å)", "O2": "2 V at 1.74 and 2.01 Å (164° apart) and 4 K (2 at 2.83, 1 at 2.99 and 1 at 3.02 Å)"}, "shortest_distances_of_other_pairs_Å": {"K–V": 3.15, "V–V": 3.72}, "lowest_mixture_of_other_formulas": [{"formula": "K5V3O10", "space_group": "P4_12_12", "share_of_atoms": 0.771, "formation_energy_eV_per_atom": -2.408, "structure_is_from": "the Materials Project"}, {"formula": "V3O5", "space_group": "P-1", "share_of_atoms": 0.229, "formation_energy_eV_per_atom": -2.519, "structure_is_from": "the Materials Project"}], "energy_above_that_mixture_meV_per_atom": -18}, "measured": ["Measured at an unlisted temperature: a = 5.651 Å and c = 7.392 Å (Abriel et al., Materials Research Bulletin 15, 1099, 1980; COD 1523955). That crystal was made under high pressure. The relaxed volume is 0.6% smaller. In the measured cell, the relaxed fractional coordinates put every atom within 0.07 Å of its measured place."], "notes_on_the_results": {"notes": ["A learned potential took the relaxation's first steps, and DFT finished it. Its relaxation looked for no distortion of lower symmetry, except any that an order of spins or orbitals brings. A separate calculation of its harmonic phonons, in the same method, gave an imaginary mode. That may mean that the crystal would distort at 0 K, but in a metal or a magnet it can also be only an error of that calculation. These values are for the structure as given.", "Through its 6 O, V1 shares corners with 6 V (V–O–V 164°). Through its 4 O, V2 shares corners with 3 V (V–O–V 164°). That count leaves out K.", "The relaxed crystal is itself among the listed phases, one from the Materials Project, and the Materials Project or the COD lists a sample in its space group.", "Occupations of the d shells' natural orbitals, out of 1 for each spin, with U = 1 eV on V: V1, majority 0.95 × 2, 0.23 × 2, 0.15 and minority 0.21 × 2, 0.11, 0.08 × 2; V2, majority 0.37, 0.34 × 2, 0.32, 0.30 and minority 0.37, 0.34 × 2, 0.31, 0.29.", "The electrons with a U may settle in several states, and this is the lowest that a search found in this cell."]}, "run_times": {"relaxation_and_ground_state": ["The learned potential PET-OMat, first guess at the structure, which DFT may not use (14 atoms): 8 s on 4 vCPUs (AMD EPYC).", "r²SCAN+U single point, 9 runs: from 6 s (14 atoms, 48 k-points, spin-polarised) to 26 s (28 atoms, 32 k-points, spin-polarised, light settings) on 4 vCPUs, summing to 2.3 min.", "r²SCAN+U single point, 2 runs (28 atoms, spin-polarised, light settings): 9 s (24 k-points) and 13 s (32 k-points) on 16 vCPUs (AMD EPYC).", "r²SCAN+U single point, 2 runs (28 atoms, spin-polarised): 3 s (16 k-points, light settings) and 4 s (144 k-points) on one H100 GPU.", "r²SCAN+U search for the lowest filling of the orbitals, 2 runs (spin-polarised, light settings): 15 s (28 atoms, 9 k-points) and 2.1 min (14 atoms, 18 k-points) on 4 vCPUs (Intel Xeon).", "r²SCAN+U relaxation (14 atoms, 48 k-points, spin-polarised, 6 steps): 4 s on one H100 GPU.", "r²SCAN+U single point with band energies (28 atoms, 144 k-points, bands at 76 k-points, spin-polarised): 40 s on 16 vCPUs (Intel Xeon).", "r²SCAN+U single point with band energies, 2 runs (28 atoms, 144 k-points, spin-polarised): 4 s (bands at 15 k-points) and 4 s (bands at 45 k-points) on one H100 GPU.", "Together these used 36 vCPU-minutes and 19 s of an H100."]}}